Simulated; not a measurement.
{"formula": "Sr2Ir(OH)8", "space_group": "P2_1/c", "property": "phonon spectrum", "method": {"name": "harmonic phonons by finite displacements in r²SCAN", "program": "The DFT code for the forces and phonopy 4.13 for the interpolation, with our own scripts for the force constants and sums", "known_error": "In our tests of r²SCAN on magnetic insulators, mostly with a U, the highest optical frequency at Γ, without any longitudinal shift, was typically 1% from the measured one and at worst 35% (17 crystals), and the entropy, which lacks the spins' part, up to 22% too low (4)."}, "notes": ["The force constants are from frozen waves at 8 distinct wavevectors, on a superlattice that is at least 11 Å across.", "The LO–TO splitting is from Born charges and ε∞ found by perturbation theory with PBEsol+U, on the crystal as relaxed in PBEsol+U, with a U of 2.5 eV on Ir, so the longitudinal modes and the highest frequency are less sure than the rest.", "The sums over the modes are given whether or not the crystal survives to each temperature, and leave out anharmonicity, thermal expansion and the spins' part.", "An instability between the calculated wavevectors could be missed, as could a weak one to a uniform strain.", "The Debye temperature is that of a Debye spectrum with the same mean frequency, and can lie far from the usual one, which rests on the sound waves.", "The dispersion's lines are in the reciprocal axes of the conventional cell, and run from Γ up to the wave that doubles the primitive cell. A point with * is interpolated, which is least sure for the lowest branches, and can make a real mode imaginary. At ζ = 0 the longitudinal modes have their shift for that direction. Only the lowest and the highest modes are listed, and … stands for the rest.", "Wavevectors q are in the reciprocal axes of the conventional cell.", "The values leave out spin–orbit coupling.", "The remaining notes are on the crystal's structure and ground state.", "The magnetic orders were compared without spin–orbit coupling, which is strong on Ir, and can change which is lowest.", "r²SCAN can choose the wrong magnetic order, or give one to a crystal that really has none."], "caution": "The crystal's structure or ground state is in some doubt; see the notes after the results.", "structure": {"cell": {"a": 5.966, "b": 11.012, "c": 5.955, "beta": 112.73}, "sites": [["Sr", "4e", 0.2768, 0.1263, 0.6065], ["Ir", "2a", 0, 0, 0], ["O", "4e", 0.0224, 0.1695, 0.8758], ["O", "4e", 0.1144, 0.5629, 0.2495], ["O", "4e", 0.3485, 0.0272, 0.2324], ["O", "4e", 0.4388, 0.7299, 0.4715], ["H", "4e", 0.1393, 0.695, 0.734], ["H", "4e", 0.2395, 0.6259, 0.3346], ["H", "4e", 0.3611, 0.7406, 0.0761], ["H", "4e", 0.411, 0.0912, 0.1607]], "relaxed_in": "r²SCAN", "starting_structure": "a measured one from the Crystallography Open Database"}, "values": {"has_imaginary_modes": false, "highest_frequency_cm-1": 3762, "optical_frequencies_at_gamma_cm-1": [62, 68, 85, 97, 97, 99, 110, 116, 116, 120, 123, 124, 136, 138, 148, 149, 174, 175, 176, 182, 184, 185, 190, 194, 211, 229, 229, 232, 236, 267, 267, 269, 272, 288, 288, 292, 294, 299, 302, 305, 306, 310, 322, 338, 344, 345, 345, 382, 388, 389, 389, 433, 442, 478, 500, 504, 511, 514, 524, 531, 531, 534, 542, 542, 560, 581, 592, 602, 607, 620, 630, 691, 698, 733, 738, 855, 867, 869, 880, 934, 955, 988, 990, 1046, 1053, 1089, 1095, 1098, 1104, 1141, 1148, 1297, 1302, 1319, 1326, 2945, 2975, 2978, 2990, 3523, 3530, 3530, 3530, 3637, 3639, 3640, 3642, 3742, 3742, 3761, 3762], "frequencies_at_zone_boundary_cm-1": {"q = (0, 1/2, 0)": [38, 38, 42, 42, 65, 65, 98, 98, 108, 108, 115, 115, 125, 125, 128, 128, 145, 145, 159, 159, 174, 174, 187, 187, 193, 193, 202, 202, 227, 227, 236, 236, 266, 266, 274, 274, 288, 288, 295, 295, 299, 299, 307, 307, 317, 317, 341, 341, 350, 350, 387, 387, 396, 396, 437, 437, 499, 499, 512, 512, 531, 531, 534, 534, 537, 537, 552, 552, 587, 587, 610, 610, 625, 625, 695, 695, 736, 736, 859, 859, 877, 877, 950, 950, 988, 988, 1053, 1053, 1083, 1083, 1120, 1120, 1137, 1137, 1299, 1299, 1324, 1324, 2977, 2977, 2989, 2989, 3530, 3530, 3530, 3530, 3640, 3640, 3643, 3643, 3742, 3742, 3761, 3761], "q = (1/2, 0, 0)": [62, 63, 74, 82, 84, 86, 86, 98, 100, 106, 112, 115, 116, 122, 122, 124, 132, 147, 162, 166, 176, 176, 182, 194, 199, 203, 212, 218, 220, 226, 236, 237, 265, 265, 275, 280, 285, 291, 296, 298, 300, 304, 306, 312, 312, 319, 327, 329, 344, 345, 373, 378, 384, 384, 416, 440, 489, 503, 506, 516, 516, 519, 531, 535, 537, 550, 558, 568, 580, 586, 604, 605, 606, 640, 671, 715, 740, 750, 860, 869, 872, 882, 939, 939, 1002, 1007, 1063, 1079, 1079, 1092, 1098, 1108, 1136, 1148, 1296, 1305, 1318, 1325, 2945, 2974, 2981, 3010, 3523, 3525, 3536, 3544, 3636, 3639, 3640, 3643, 3742, 3743, 3762, 3762], "q = (1/2, 1/2, 0)": [67, 67, 73, 73, 83, 83, 95, 95, 106, 106, 108, 108, 119, 119, 123, 123, 144, 144, 161, 161, 179, 179, 185, 185, 198, 198, 213, 213, 231, 231, 234, 234, 265, 265, 278, 278, 290, 290, 296, 296, 303, 303, 308, 308, 315, 315, 330, 330, 343, 343, 374, 374, 384, 384, 421, 421, 503, 503, 506, 506, 527, 527, 534, 534, 537, 537, 560, 560, 584, 584, 605, 605, 621, 621, 694, 694, 748, 748, 864, 864, 877, 877, 945, 945, 991, 991, 1073, 1073, 1085, 1085, 1119, 1119, 1132, 1132, 1300, 1300, 1322, 1322, 2954, 2954, 3001, 3001, 3523, 3523, 3540, 3540, 3638, 3638, 3642, 3642, 3742, 3742, 3762, 3762], "q = (0, 0, 1/2)": [71, 71, 74, 74, 78, 78, 97, 97, 98, 98, 107, 107, 126, 126, 136, 136, 147, 147, 161, 161, 169, 169, 178, 178, 190, 190, 213, 213, 232, 232, 238, 238, 266, 266, 269, 269, 289, 289, 296, 296, 300, 300, 307, 307, 318, 318, 333, 333, 340, 340, 379, 379, 404, 404, 427, 427, 491, 491, 505, 505, 524, 524, 532, 532, 536, 536, 569, 569, 588, 588, 633, 633, 643, 643, 704, 704, 715, 715, 853, 853, 867, 867, 955, 955, 981, 981, 1058, 1058, 1081, 1081, 1118, 1118, 1135, 1135, 1298, 1298, 1325, 1325, 2962, 2962, 2973, 2973, 3527, 3527, 3533, 3533, 3639, 3639, 3640, 3640, 3754, 3754, 3754, 3754], "q = (1/2, 0, 1/2)": [71, 71, 81, 81, 87, 87, 93, 93, 99, 99, 103, 103, 122, 122, 136, 136, 145, 145, 169, 169, 183, 183, 186, 186, 196, 196, 201, 201, 223, 223, 244, 244, 265, 265, 269, 269, 282, 282, 294, 294, 302, 302, 312, 312, 318, 318, 331, 331, 334, 334, 378, 378, 398, 398, 444, 444, 488, 488, 499, 499, 516, 516, 530, 530, 543, 543, 566, 566, 582, 582, 634, 634, 638, 638, 697, 697, 731, 731, 852, 852, 863, 863, 946, 946, 989, 989, 1067, 1067, 1088, 1088, 1119, 1119, 1131, 1131, 1300, 1300, 1323, 1323, 2958, 2958, 2978, 2978, 3526, 3526, 3529, 3529, 3638, 3638, 3641, 3641, 3754, 3754, 3754, 3754], "q = (0, 1/2, 1/2)": [71, 71, 75, 75, 76, 76, 93, 93, 100, 100, 109, 109, 128, 128, 136, 136, 145, 145, 156, 156, 172, 172, 184, 184, 192, 192, 216, 216, 220, 220, 238, 238, 264, 264, 269, 269, 289, 289, 296, 296, 302, 302, 306, 306, 318, 318, 336, 336, 343, 343, 386, 386, 399, 399, 427, 427, 493, 493, 507, 507, 516, 516, 533, 533, 535, 535, 571, 571, 588, 588, 634, 634, 640, 640, 705, 705, 715, 715, 851, 851, 869, 869, 952, 952, 990, 990, 1055, 1055, 1090, 1090, 1099, 1099, 1144, 1144, 1298, 1298, 1325, 1325, 2963, 2963, 2971, 2971, 3527, 3527, 3533, 3533, 3638, 3638, 3640, 3640, 3754, 3754, 3754, 3754], "q = (1/2, 1/2, 1/2)": [77, 77, 80, 80, 83, 83, 93, 93, 98, 98, 101, 101, 128, 128, 135, 135, 141, 141, 166, 166, 183, 183, 188, 188, 194, 194, 208, 208, 222, 222, 240, 240, 267, 267, 269, 269, 282, 282, 293, 293, 299, 299, 315, 315, 326, 326, 327, 327, 332, 332, 367, 367, 405, 405, 445, 445, 490, 490, 503, 503, 504, 504, 535, 535, 542, 542, 568, 568, 582, 582, 632, 632, 639, 639, 697, 697, 731, 731, 851, 851, 865, 865, 938, 938, 1004, 1004, 1063, 1063, 1092, 1092, 1103, 1103, 1141, 1141, 1300, 1300, 1323, 1323, 2956, 2956, 2979, 2979, 3527, 3527, 3529, 3529, 3638, 3638, 3641, 3641, 3754, 3754, 3755, 3755]}, "dispersion_cm-1": {"(ζ, 0, 0)": {"ζ = 0": [0, 0, 0, 62, 68, 85, 97, 97, 100, 110, 116, 120, 121, 124, 125, 137, 138, "…", 3646, 3742, 3743, 3761, 3762], "ζ = 1/4*": [37, 38, 66, 69, 71, 81, 97, 100, 102, 104, 114, 116, 117, 121, 125, "…", 3644, 3742, 3743, 3762, 3762], "ζ = 1/2": [62, 63, 74, 82, 84, 86, 86, 98, 100, 106, 112, 115, 116, 122, 122, 124, 132, "…", 3643, 3742, 3743, 3762, 3762]}, "(0, ζ, 0)": {"ζ = 0": [0, 0, 0, 63, 72, 85, 97, 97, 99, 114, 116, 116, 120, 123, 129, 137, 138, 148, "…", 3642, 3646, 3742, 3742, 3761, 3762], "ζ = 1/4*": [20, 21, 34, 55, 60, 88, 92, 99, 102, 113, 113, 118, 122, 124, 128, 131, "…", 3642, 3644, 3742, 3742, 3761, 3762], "ζ = 1/2": [38, 38, 42, 42, 65, 65, 98, 98, 108, 108, 115, 115, 125, 125, 128, 128, 145, 145, 159, 159, 174, 174, 187, 187, 193, 193, 202, 202, 227, 227, "…", 3530, 3530, 3640, 3640, 3643, 3643, 3742, 3742, 3761, 3761]}, "(0, 0, ζ)": {"ζ = 0": [0, 0, 0, 62, 68, 85, 97, 97, 99, 110, 116, 118, 120, 123, 124, 138, 147, "…", 3644, 3742, 3747, 3761, 3762], "ζ = 1/4*": [38, 41, 66, 67, 78, 79, 93, 94, 103, 107, 110, 115, 120, 127, 130, "…", 3642, 3746, 3749, 3759, 3760], "ζ = 1/2": [71, 71, 74, 74, 78, 78, 97, 97, 99, 99, 107, 107, 126, 126, 136, 136, 147, 147, 161, 161, 169, 169, 178, 178, 190, 190, 213, 213, 232, 232, "…", 3533, 3533, 3639, 3639, 3640, 3640, 3754, 3754, 3754, 3754]}}, "density_of_states": {"bin_width_cm-1": 200, "percent_of_modes": [23, 24, 14, 7, 7, 7, 4, 0, 0, 0, 0, 0, 0, 0, 3, 0, 0, 4, 7]}, "mean_frequency_cm-1": 897, "mean_frequency_by_element_cm-1": {"Sr": 131, "Ir": 178, "O": 403, "H": 1673}, "debye_temperature_of_the_mean_frequency_K": 1721, "widest_gap_cm-1": 1614, "branch_groups": [{"branches": 32, "range_cm-1": [0, 247], "kinetic_energy_percent": {"O": 47, "Sr": 35, "Ir": 14}}, {"branches": 18, "range_cm-1": [262, 355], "kinetic_energy_percent": {"O": 88}}, {"branches": 6, "range_cm-1": [367, 445], "kinetic_energy_percent": {"O": 88, "H": 10}}, {"branches": 12, "range_cm-1": [478, 571], "kinetic_energy_percent": {"O": 61, "H": 32}}, {"branches": 2, "range_cm-1": [579, 592], "kinetic_energy_percent": {"O": 91}}, {"branches": 8, "range_cm-1": [602, 756], "kinetic_energy_percent": {"H": 91}}, {"branches": 4, "range_cm-1": [850, 882], "kinetic_energy_percent": {"H": 97}}, {"branches": 2, "range_cm-1": [934, 957], "kinetic_energy_percent": {"H": 94}}, {"branches": 2, "range_cm-1": [976, 1007], "kinetic_energy_percent": {"H": 95}}, {"branches": 8, "range_cm-1": [1046, 1148], "kinetic_energy_percent": {"H": 94}}, {"branches": 2, "range_cm-1": [1296, 1305], "kinetic_energy_percent": {"H": 97}}, {"branches": 2, "range_cm-1": [1318, 1331], "kinetic_energy_percent": {"H": 95}}, {"branches": 4, "range_cm-1": [2945, 3014], "kinetic_energy_percent": {"H": 93}}, {"branches": 4, "range_cm-1": [3523, 3558], "kinetic_energy_percent": {"H": 94}}, {"branches": 4, "range_cm-1": [3636, 3648], "kinetic_energy_percent": {"H": 94}}, {"branches": 4, "range_cm-1": [3742, 3762], "kinetic_energy_percent": {"H": 94}}], "zero_point_energy_meV_per_atom": 166.8, "vibrational_free_energy_meV_per_atom": {"50 K": 167, "100 K": 165, "200 K": 158, "298 K": 145, "600 K": 78, "1000 K": -55}, "vibrational_entropy_J_per_K_mol_atoms": {"50 K": 1.2, "100 K": 4.1, "200 K": 10.0, "298 K": 15.1, "600 K": 26.8, "1000 K": 36.9}, "isochoric_heat_capacity_J_per_K_mol_atoms": {"50 K": 2.5, "100 K": 6.1, "200 K": 11.2, "298 K": 14.3, "600 K": 18.7, "1000 K": 20.9}, "isochoric_specific_heat_at_298_K_J_per_g_K": 0.539, "mean_on_site_force_constant_N_per_m": {"Sr": 114, "Ir": 702, "O": 366, "H": 259}, "rms_displacement_along_one_axis_at_298_K_Å": {"Sr": 0.094, "Ir": 0.075, "O": 0.105, "H": 0.163}, "rms_displacement_along_one_axis_at_0_K_Å": {"Sr": 0.042, "Ir": 0.03, "O": 0.063, "H": 0.135}, "rms_displacement_by_axis_at_298_K_Å": {"Sr": {"a": 0.093, "b": 0.096, "c": 0.089}, "Ir": {"a": 0.075, "b": 0.075, "c": 0.075}, "O": {"a": 0.102, "b": 0.106, "c": 0.107}, "H": {"a": 0.152, "b": 0.169, "c": 0.165}}}, "ground_state": {"method": "r²SCAN", "program": "dft", "energy_above_hull_meV_per_atom": 0, "magnetic_order": "ferromagnetic", "kind_of_order_is_decided_in_this_method": false}, "notes_on_the_results": {"notes": ["The optical frequencies at Γ are without the shift of the longitudinal modes, which takes none above the highest.", "The zone's boundary is listed only where a wave doubles the cell. The softest mode there has 41% of its kinetic energy on Ir, 32% on Sr and 25% on O, and moves the atoms mostly along a.", "The forces are those of its calculated ferromagnetic order at 0 K.", "The remaining notes are on the crystal's structure and ground state.", "The magnetic order is undecided, since the lowest states are too close to rank with confidence.", "The gap depends on the order: in r²SCAN and on the same k-points, another state, with opposed spins and no net moment, has a gap that is 0.06 eV wider.", "Without a U, the gap in r²SCAN of a compound with moments on an open d shell can be several times too narrow."]}, "run_times": {"this_property": ["r²SCAN single point, 267 runs (spin-polarised): from 29 s (38 atoms, 160 k-points) to 6.0 min (76 atoms, 80 k-points) on 16 vCPUs, summing to 8.0 h.", "PBEsol+U single point, 2 runs (38 atoms, 24 k-points, spin-polarised): 15 to 23 s each on 4 vCPUs.", "PBEsol+U single point (38 atoms, 126 k-points, spin-polarised): 15 s on 16 vCPUs (AMD EPYC).", "PBEsol+U search for the lowest filling of the orbitals (38 atoms, 10 k-points, spin-polarised, light settings): 2.2 min on 4 vCPUs (Intel Xeon).", "PBEsol+U relaxation (38 atoms, 24 k-points, spin-polarised, 7 steps): 22 s on 16 vCPUs (AMD EPYC).", "PBEsol+U single point with band energies, 2 runs (38 atoms, 126 k-points, spin-polarised): 29 s (bands at 97 k-points) and 29 s (bands at 55 k-points) on 16 vCPUs (AMD EPYC).", "PBEsol+U DFPT permittivity and Born charges with their ground state (38 atoms, 90 k-points, further k-points of its own for the field's response, spin-polarised): 77 s on 16 vCPUs (AMD EPYC).", "phonopy, phonon spectrum and thermal properties from given force constants (38 atoms): 18 s on 4 vCPUs (AMD EPYC).", "phonopy, phonon density of states from given force constants (38 atoms): 7 s on 4 vCPUs (AMD EPYC).", "phonopy, phonon dispersion from given force constants (38 atoms): 2 s on 4 vCPUs (AMD EPYC).", "Together these used 128 vCPU-hours."]}}